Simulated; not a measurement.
{"formula": "Ba2BiRuO6", "space_group": "P6_3/mmc", "property": "effective masses", "method": {"name": "r²SCAN without spin–orbit coupling or phonons, as the bare bands' conductivity masses, averaged over each edge's carriers at 300 K", "program": "The DFT code and BoltzTraP2 26.3.1"}, "notes": ["A carrier's mass is the harmonic mean over directions.", "The distance to the next band is the least at one k-point, among the states within 0.1 eV of the edge.", "The masses are averaged over magnetic domains.", "Spin–orbit coupling on its heavy atoms can change the masses markedly.", "The moments are held in their order, which a real crystal may have lost at 300 K. Another order, even of nearly the same energy, can halve or double a heavy mass.", "Values are capped at 50 mₑ. A heavier mass is only rough, and the interpolation's noise can make it far too light.", "The remaining notes are on the crystal's structure and ground state.", "A real form can lie above another if it is made at high pressure or temperature. DFT can also misrank two forms, as r²SCAN puts rutile above anatase, and hcp Co above bcc.", "The magnetic orders were compared without spin–orbit coupling, which is strong on Ru, and can change which is lowest.", "r²SCAN can choose the wrong magnetic order, or give one to a crystal that really has none."], "caution": "Some of these results are doubtful; see the notes after them.", "values": {"electron_mass_mₑ": 8.8, "electron_masses_by_direction_mₑ": {"in the ab plane": 6.2, "along c": "over 50"}, "electron_density_of_states_mass_mₑ": 7.7, "effective_density_of_conduction_states_at_300_K_per_cm3": 5.4e+20, "distance_to_the_next_conduction_band_of_its_spin_eV": 0.0, "hole_mass_mₑ": 0.42, "hole_masses_by_direction_mₑ": {"in the ab plane": 0.29, "along c": 3.8}, "hole_density_of_states_mass_mₑ": 0.56, "effective_density_of_valence_states_at_300_K_per_cm3": 1.1e+19, "distance_to_the_next_valence_band_of_its_spin_eV": 0.0}, "structure": {"cell": {"a": 6.074, "c": 20.141}, "sites": [["Ba", "2a", 0, 0, 0], ["Ba", "2c", "1/3", "2/3", 0.25], ["Ba", "4f", "1/3", "2/3", 0.643], ["Bi", "4f", "1/3", "2/3", 0.0613], ["Ru", "4e", 0, 0, 0.1859], ["O", "6g", 0.5, 0, 0], ["O", "6h", 0.8468, 0.6936, 0.25], ["O", "12k", 0.1506, 0.3012, 0.1354]], "relaxed_in": "r²SCAN", "starting_structure": "a calculated one from the Materials Project"}, "ground_state": {"method": "r²SCAN", "program": "dft", "energy_above_hull_meV_per_atom": 26, "magnetic_order": "antiferromagnetic"}, "notes_on_the_results": {"notes": ["Electrons: 6.19 mₑ in the ab plane and 51 along c, with a harmonic mean of 8.75. Their density-of-states mass, with all bands and valleys, is 7.74 mₑ. At the edge's own wavevector, the next band of its spin lies 0.03 eV higher. Among the states within 0.1 eV of the edge, that vertical distance falls to zero.", "The gap of these bands, 0.25 eV, is well under HSE06's, 0.87, but HSE06 can overstate the gaps of such compounds, so either may be the nearer.", "The real crystal may be a metal, without these band edges.", "The magnetic cell is twice as large as the crystal's primitive cell. That folds the bands, so the next band can be the same one, brought from another wavevector.", "The remaining notes are on the crystal's structure and ground state.", "The crystal lies 26 meV per atom above another structure of this formula, one from our own calculations in space group R-3.", "The ground state's band edges weren't searched for again with spin–orbit coupling, so its gap with that may be too wide.", "Without a U, the gap in r²SCAN of a compound with moments on an open d shell can be several times too narrow."], "on_the_method": {"known_error": "We have no test on magnets or on bands as narrow as its electrons', whose masses depend strongly on the functional, and whose real carriers often hop as small polarons."}}, "run_times": {"this_property": ["r²SCAN single point with band energies, 8 runs (80 atoms, 36 k-points, spin-polarised): from 2.4 min (bands at 18 k-points) to 22 min (bands at 160 k-points) on 16 vCPUs, summing to 70 min.", "BoltzTraP2, band interpolation and Boltzmann transport (80 atoms, 28 bands, 290 irreducible k-points): 6 s on 4 vCPUs (AMD EPYC).", "Together these used 19 vCPU-hours."]}}